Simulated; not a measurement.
{"formula": "Cu2(C2N3)4·H2O", "space_group": "C2/c", "property": "a calculation that gave no result", "of": {"calculation": "magnetocrystalline anisotropy", "settings": {"functional": "r2SCAN", "self-consistent": false}}, "method": {"name": "magnetocrystalline anisotropy, for the crystal as relaxed in r²SCAN+rVV10", "program": "dft"}, "notes": ["The remaining notes are on the crystal's structure and ground state.", "Without a U, the gap in r²SCAN+rVV10 of a compound with moments on an open d shell can be several times too narrow.", "r²SCAN+rVV10 can choose the wrong magnetic order, or give one to a crystal that really has none."], "caution": "The crystal's structure or ground state is in some doubt; see the notes after the results.", "structure": {"cell": {"a": 21.516, "b": 6.778, "c": 8.756, "beta": 99.92}, "sites": [["Cu", "4a", 0, 0, 0], ["Cu", "4c", 0.25, 0.25, 0], ["C", "8f", 0.0602, 0.3703, 0.1703], ["C", "8f", 0.1306, 0.4531, 0.8487], ["C", "8f", 0.1342, 0.0918, 0.4602], ["C", "8f", 0.2076, 0.1512, 0.3053], ["O", "4e", 0, 0.8665, 0.25], ["N", "8f", 0.0372, 0.2452, 0.0887], ["N", "8f", 0.0784, 0.4786, 0.7552], ["N", "8f", 0.0873, 0.1058, 0.5101], ["N", "8f", 0.1741, 0.4112, 0.9421], ["N", "8f", 0.1882, 0.0641, 0.4193], ["N", "8f", 0.2313, 0.2215, 0.2083], ["H", "8f", 0.0349, 0.2252, 0.7502]], "relaxed_in": "r²SCAN+rVV10", "starting_structure": "a measured one from the Crystallography Open Database"}, "ground_state": {"method": "r²SCAN+rVV10", "program": "dft", "energy_above_hull_meV_per_atom": 391, "magnetic_order": "ferromagnetic", "kind_of_order_is_decided_in_this_method": false}, "notes_on_the_results": {"notes": ["The anisotropy is not settled, since second variation couldn't be solved, and self-consistent runs alone aren't made for an order of so low a symmetry. The finest k-mesh has 16 points, with a smearing of 0.05 eV.", "The remaining notes are on the crystal's structure and ground state.", "The magnetic order is undecided, since the lowest states are too close to rank with confidence.", "The gap depends on the order: in r²SCAN+rVV10 and on the same k-points, another state, with opposed spins and no net moment, has a gap that is 0.18 eV wider."]}, "run_times": {"this_calculation": ["r²SCAN single point with force-theorem magnetic anisotropy, stopped by an error (50 atoms, 16 k-points, spin-polarised): 78 s on 16 vCPUs (AMD EPYC).", "r²SCAN single point (50 atoms, 16 k-points, spin-polarised): 39 s on 16 vCPUs (AMD EPYC).", "pymatgen, Ewald sums of magnetic dipoles: 2 s on 4 vCPUs (AMD EPYC).", "Together these used 31 vCPU-minutes."]}}